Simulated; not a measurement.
{"material": "bilayer NbSe₂I₂", "family": "van der Waals bilayers", "design": {"layer": "NbSe2I2"}, "joint": "bilayer NbSe₂I₂", "method": "Two layers in vacuum, at 0 K, with their atoms and lattice relaxed in r²SCAN+rVV10 (PAW, 500 eV, and 700 eV for the lattice). They are also pressed up to 1.2 Å closer and relaxed again, and the lower minimum is kept. Stiffnesses are those between the layers' centres of mass, with each plane of atoms free to move as a whole, and that for shear is the mean of two directions. The parted layers keep the joint's lattice. Where a crystal has two unlike gaps that alternate, only one is calculated. Band gaps are found on a k-mesh, where any spin–orbit shift is r²SCAN's, and any shift to HSE06 is interpolated from a mesh that may be coarser. Energies and forces have no spin–orbit coupling or dipole correction. No other stacking, magnetic order or charge-density wave is sought.", "check_against_measurements": {"summary": "Against the shear modes of few-layer graphene, hBN and 18 stacks of chalcogenides, measured by Raman scattering or pump and probe, the mean shear stiffness was 38% off in a change between two of them, and it met the check's bar only without Bi₂Te₃ (Zhao et al., 2014), which had been set aside beforehand. It was too low in every case, and by 26 to 62% in the tellurides, among them MnBi₂Te₄ (Bartram et al., 2022), the only magnet or ternary, and one crystal's softer direction was threefold off (Froehlicher et al., 2017). Against breathing modes the normal stiffness was too low in 17 of 20 crystals, and most of its error is from Bi₂Te₃ and MnBi₂Te₄, whose measurements others contradict. The gap was 0.15 Å wider on average than 26 bulk crystals' (Crystallography Open Database), or 0.08 Å without the four whose outermost atoms are pnictogens. The work of separation missed its bar, and at 0.19 J/m² off in a change did no better than predicting none.", "properties": {"shear stiffness": {"bar": "met", "least_change_taken_as_resolved": "40%"}, "normal stiffness": {"bar": "missed, with an error in a change of 76% on all 20 crystals, against a bar of 28%, and 104% for predicting no change", "least_change_taken_as_resolved": "80%"}, "gap between the layers": {"bar": "missed, with an error in a change of 0.33 Å, against a bar of 0.15, and 0.64 for predicting no change", "least_change_taken_as_resolved": "0.35 Å"}}, "failed": {"work of separation": "an error in a change of 0.19 J/m², against a bar of 0.10 and 0.19 for predicting no change"}}, "start": "The layers began as they lie in a library's structure of the crystal, which a learned potential had relaxed. The library doesn't list that structure as measured. Their gap began at 3.00 Å. Once relaxed, they were pressed 1.2 Å closer and relaxed again, which led to the same energy, within 0.002 J/m².", "spins": "The calculation has no spin polarisation.", "k_mesh": [9, 9], "values": {"normal_stiffness_GPa_per_nm": 35.9, "breathing_mode_per_cm": 22.8, "breathing_mode_share_of_rigid_motion": 0.99, "shear_stiffness_GPa_per_nm": 8.3, "shear_modes_per_cm": [9.6, 12.2], "gap_between_outermost_nuclei_angstrom": 2.639, "nearest_atoms": "Se–Se", "nearest_distance_angstrom": 3.87, "work_of_separation_J_per_m2": 0.22, "rigid_pull_angstrom_and_J_per_m2": [[-0.363, 0.0364], [-0.183, 0.0078], [-0.003, 0.0], [0.177, 0.0052], [0.357, 0.0178], [0.537, 0.0341], [0.717, 0.0518], [0.897, 0.0694], [1.077, 0.086]], "one_layer_as_it_lies_in_the_joint": {"method": "HSE06 plus r²SCAN's spin–orbit shift", "band_gap_eV": 2.01}, "bilayer": {"method": "HSE06 plus r²SCAN's spin–orbit shift", "band_gap_eV": 1.91}}, "structure_before_relaxing": {"lattice_angstrom": [[7.0786, 0.0, 0.0], [-3.3536, 6.2338, 0.0], [0.0, 0.0, 25.92]], "symbols": ["Nb", "Se", "I", "Se", "Se", "I", "I", "I", "Nb", "Se", "Nb", "Se", "I", "Se", "Se", "I", "I", "I", "Nb", "Se"], "positions_angstrom": [[5.814, 0.756, 9.262], [3.665, 6.134, 11.459], [-0.947, 3.239, 10.925], [0.06, 0.1, 7.064], [1.02, 1.708, 8.383], [0.424, 5.533, 7.598], [3.301, 0.7, 10.925], [4.672, 2.995, 7.598], [-2.089, 5.478, 9.262], [2.705, 4.526, 10.14], [0.188, 3.187, 16.658], [1.393, 2.331, 18.856], [0.506, 5.67, 18.322], [1.512, 2.531, 14.461], [2.473, 4.139, 15.78], [5.231, 1.73, 14.995], [4.753, 3.131, 18.322], [-0.954, 5.426, 14.995], [2.717, 1.675, 16.658], [0.432, 0.723, 17.537]], "layer": [0, 0, 0, 0, 0, 0, 0, 0, 0, 0, 1, 1, 1, 1, 1, 1, 1, 1, 1, 1]}, "structure": {"lattice_angstrom": [[7.014, -0.0109, 0.0], [-3.3326, 6.1718, 0.0], [0.0, 0.0, 25.92]], "symbols": ["Nb", "Se", "I", "Se", "Se", "I", "I", "I", "Nb", "Se", "Nb", "Se", "I", "Se", "Se", "I", "I", "I", "Nb", "Se"], "positions_angstrom": [[5.809, 0.821, 9.45], [3.672, 6.145, 11.642], [-0.881, 3.304, 11.102], [0.109, 0.182, 7.263], [1.068, 1.787, 8.584], [0.462, 5.542, 7.788], [3.327, 0.79, 11.102], [4.662, 3.033, 7.788], [-2.029, 5.505, 9.45], [2.712, 4.539, 10.324], [0.132, 3.069, 16.473], [1.327, 2.221, 18.66], [0.456, 5.531, 18.135], [1.445, 2.418, 14.281], [2.405, 4.025, 15.599], [5.122, 1.602, 14.821], [4.655, 3.021, 18.135], [-1.016, 5.27, 14.821], [2.64, 1.57, 16.473], [0.368, 0.615, 17.339]], "layer": [0, 0, 0, 0, 0, 0, 0, 0, 0, 0, 1, 1, 1, 1, 1, 1, 1, 1, 1, 1]}, "run_times": ["r²SCAN+rVV10 relaxation of the lattice in the DFT code, 2 runs (20 atoms): 270 to 596 s each on 16 vCPUs (AMD EPYC, Intel Xeon).", "r²SCAN+rVV10 relaxation, 3 runs (10 to 20 atoms): 19 to 218 s each on 16 vCPUs (AMD EPYC, Intel Xeon).", "r²SCAN+rVV10 single points, 13 runs (20 atoms): 35 to 736 s each on 16 vCPUs (AMD EPYC, Intel Xeon).", "r²SCAN+rVV10 band edges, 4 runs (10 to 20 atoms): 11 to 57 s each on 16 vCPUs (AMD EPYC, Intel Xeon).", "r²SCAN spin–orbit band edges (10 atoms): 211 s on 16 vCPUs (Intel Xeon).", "HSE06 band edges, 2 runs (10 to 20 atoms): 131 to 342 s each on 16 vCPUs (AMD EPYC, Intel Xeon).", "r²SCAN spin–orbit band edges (20 atoms): 145 s on 60 vCPUs (AMD EPYC)."]}